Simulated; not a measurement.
{"formula": "CsKPdTe2", "space_group": "Imm2", "property": "orbital make-up of the electronic states", "method": {"name": "r²SCAN+rVV10, with Löwdin's projections of the states", "program": "our DFT code", "known_error": "In our tests on 61 crystals, our DFT code and VASP agreed within 0.05 eV on a centre and 1 point on a share nine times in ten, but another choice of orbitals often changes a share by 10 to 60% of itself, and typically moves a centre by 0.1 eV, or by 0.3 for an early metal's d and 0.7 for a metal's p."}, "notes": ["Our DFT code projects the states on free atoms' orbitals, made orthogonal by Löwdin's method, and our own script averages over energy, so counts and shares are approximate.", "A shell's centre is the mean energy of the middle 80% of its filled states, over all its element's atoms, and its marks are the means around their 10% and 90% points. Its count includes its share of the bonds, so a formally empty shell has one too.", "The shares of the highest filled and the lowest empty state are means over any states that are degenerate with them. Those within 0.3 eV can differ, since a flatter band nearby can outweigh that state.", "The rest of the states lies in shells that aren't named, such as most elements' outer s, or in no orbital, as between the atoms. Most metals' empty p shells aren't projected on, so their neighbours' counts and shares take in part of that weight.", "The empty d shell of Cs isn't projected on, so the other atoms' shares take in part of that weight.", "These states are calculated without spin–orbit coupling, which would split Cs 5p and Te 5p.", "The remaining notes are on the crystal's structure and ground state.", "Without spin–orbit coupling, a narrow gap in r²SCAN+rVV10 of a compound of Sb, Te, Hg or Tl can be too wide as well as too narrow."], "structure": {"cell": {"a": 4.038, "b": 8.17, "c": 10.712}, "sites": [["Cs", "2a", 0, 0, 0], ["K", "2a", 0, 0, 0.3978], ["Pd", "2b", 0, 0.5, 0.1945], ["Te", "4d", 0, 0.2125, 0.6938]], "relaxed_in": "r²SCAN+rVV10", "starting_structure": "a calculated one from the Open Quantum Materials Database"}, "values": {"filled_shells": {"Cs 5p": {"electrons_per_atom": 6.0, "centre_eV": -8.8, "lower_mark_eV": -9.3, "upper_mark_eV": -8.5}, "K 3p": {"electrons_per_atom": 6.0, "centre_eV": -14.63, "lower_mark_eV": -14.7, "upper_mark_eV": -14.6}, "Pd 4d": {"electrons_per_atom": 9.3, "centre_eV": -2.41, "lower_mark_eV": -4.0, "upper_mark_eV": -1.0}, "Te 5s": {"electrons_per_atom": 1.8, "centre_eV": -10.69, "lower_mark_eV": -11.4, "upper_mark_eV": -8.3}, "Te 5p": {"electrons_per_atom": 4.8, "centre_eV": -2.0, "lower_mark_eV": -4.0, "upper_mark_eV": -0.5}}, "shares_within_0.3_eV_of_the_valence_band_top_percent": {"Te 5p": 83, "Pd 4d": 12, "the rest": 5}, "shares_within_0.3_eV_of_the_conduction_band_bottom_percent": {"Te 5p": 51, "Pd 4d": 28, "Te 5s": 7, "the rest": 13}, "shares_of_the_highest_filled_state_percent": {"Te 5p": 89, "Pd 4d": 7, "the rest": 4}, "shares_of_the_lowest_empty_state_percent": {"Te 5p": 46, "Pd 4d": 29, "Te 5s": 9, "the rest": 16}}, "ground_state": {"method": "r²SCAN+rVV10", "program": "our DFT code", "energy_above_hull_meV_per_atom": 21, "magnetic_order": "none"}, "notes_on_the_results": {"notes": ["Energies are from the valence-band top, and states are counted down to −12 eV, or −17 for Cs 5p, K 3p, Te 5s and Te 5p. A shell may have gaps between its marks, so its centre is a mean and needn't be a level. Weight in a distant band can pull a mark far out, and the centre too.", "The highest energy at which Cs 5p holds most of the states is −8.42 eV, and the next band begins 3.85 eV above that. The highest energy at which K 3p holds most of the states is −14.57 eV, and the next band begins 3.00 eV above that."]}, "run_times": {"this_property": ["Our DFT code, r²SCAN+rVV10 single point with density of states (5 atoms, 8×8×8 k-mesh, 15×15×15 k-mesh for the density of states): 66 s on 16 vCPUs (Intel Xeon)."]}}